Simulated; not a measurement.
{"formula": "V2Fe2Co", "space_group": "Cmcm", "property": "plasma frequency and Fermi velocity", "method": {"name": "r²SCAN", "program": "The DFT code and BoltzTraP2 26.3.1", "known_error": "In our tests on 28 metals, its plasma frequencies missed the measured ones by 13% in the median and were mostly too high, most of all in the magnets Fe and FeSn, at 1.7 and 2.6 times the measured."}, "notes": ["BoltzTraP2 interpolated the bands from 837 irreducible k-points. The sums over the Fermi surface are at 300 K, without spin–orbit coupling. The plasma frequency is Drude's, unscreened. All electrons are taken to have one mean free path λ, which isn't calculated. Correlations that make electrons heavier are left out.", "These are the figures of the magnetic order that is given, and can change much with that order.", "The remaining notes are on the crystal's structure and ground state.", "r²SCAN puts the magnetic metals Cr, Fe and Co too low in energy beside many of their compounds, so one that has been made can seem unstable, most of all where that element is among its competing phases.", "r²SCAN can give a metal moments that are too large, or that the real one lacks, and can choose the wrong order."], "structure": {"cell": {"a": 2.904, "b": 20.377, "c": 4.076}, "sites": [["V", "4c", 0, 0.0497, 0.25], ["V", "4c", 0, 0.8478, 0.25], ["Fe", "4c", 0, 0.2491, 0.25], ["Fe", "4c", 0, 0.4478, 0.25], ["Co", "4c", 0, 0.6507, 0.25]], "relaxed_in": "r²SCAN", "starting_structure": "a calculated one from the Alexandria database"}, "values": {"plasma_frequency_eV": 3.73, "rms_fermi_velocity_1e5_m_per_s": 2.69, "resistivity_times_mean_free_path_1e-16_ohm_m2": 10.3, "lowest_plasma_frequency_eV": 3.16, "highest_plasma_frequency_eV": 4.18, "resistivity_times_mean_free_path_along_best_axis_1e-16_ohm_m2": 8.33, "resistivity_times_mean_free_path_along_worst_axis_1e-16_ohm_m2": 15.6, "spin_polarisation_of_current_percent": 12}, "ground_state": {"method": "r²SCAN", "program": "dft", "energy_above_hull_meV_per_atom": 103, "magnetic_order": "ferrimagnetic"}, "notes_on_the_results": {"notes": ["The plasma frequency is 4.18 eV along a, 3.76 along c and 3.16 along b, with a root mean square of 3.73.", "The resistivity times λ is 8.33 × 10⁻¹⁶ Ω m² along a, 9.28 along c and 15.6 along b, with a harmonic mean of 10.3.", "The mean plasma frequency is 2.78 eV for the majority spin and 2.48 eV for the minority spin, which add in squares. In these sums the two spins have 0.58 and 0.31 states per eV and atom, with root-mean-square velocities of 2.49 and 3.04 × 10⁵ m/s. With one relaxation time, the current's spin polarisation is 12%, in favour of the majority spin."]}, "run_times": {"this_property": ["r²SCAN single point with band energies, 6 runs (10 atoms, 800 k-points, spin-polarised): from 22 s (bands at 135 k-points) to 66 s (bands at 320 k-points) on 16 vCPUs, summing to 3.6 min.", "BoltzTraP2, band interpolation and Boltzmann transport, 3 runs (10 atoms): from 7 s (24 bands, 135 irreducible k-points) to 11 s (24 bands, 837 irreducible k-points) on 4 vCPUs (Intel Xeon), summing to 26 s.", "Together these used 60 vCPU-minutes."]}}